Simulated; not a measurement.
{"formula": "Na4In3AsS8", "space_group": "R-3m", "property": "relaxed structure and formation energy", "method": {"name": "r²SCAN", "program": "dft", "known_error": "On compounds other than oxides and halides in our tests, it missed measured formation enthalpies by 0.06 eV per atom and volumes by 1.6% on average. Its competing phases and elements may have used any of our builds. Put on one zero, their energies agreed within 0.13 meV per atom in nine of ten, but about one magnetic run in fifty ended in another state."}, "notes": ["A learned potential took the relaxation's first steps, and DFT finished it. No distortion of lower symmetry was looked for, except any that an order of spins or orbitals brings, so the crystal may be unstable against one.", "The hull is built from a list of measured and predicted phases of these elements, in the same method. Most of those were relaxed by a learned potential and then loosely by DFT, which in a few left the potential's cell as it was.", "A label such as Na1 counts that element's sites, in the structure's order.", "Our list of phases has no other structure of this formula, so none was compared.", "The gap in r²SCAN is typically 20 to 30% too narrow, by our tests."], "caution": "Some of these results are doubtful; see the notes after them.", "values": {"formation_energy_eV_per_atom": -0.973, "energy_above_hull_meV_per_atom": 35, "cohesive_energy_eV_per_atom": 3.35, "band_gap_eV": 1.75, "density_g_per_cm3": 3.83, "volume_Å3_per_atom": 20.79, "magnetic_order": "none", "dimensions_of_bonding": 3, "is_polar": false, "nearest_neighbours_Å": {"As–S": 2.62, "In–S": 2.63, "Na–S": 2.87}, "neighbours": {"Na1": "6 S at 2.89 Å [NaS₆ octahedron, angles 83 to 97°]", "Na2": "6 S (4 at 2.87 and 2 at 2.88 Å) [NaS₆ octahedron, angles 82 to 98°]", "In": "6 S (2 at 2.63 and 4 at 2.64 Å) [InS₆ octahedron, angles 87 to 93°]", "As": "6 S at 2.62 Å [AsS₆ octahedron]", "S1": "3 In at 2.63 Å and 3 Na at 2.88 Å", "S2": "1 As at 2.62 Å, 2 In at 2.64 Å and 3 Na (2 at 2.87 and 1 at 2.89 Å)"}, "shortest_distances_of_other_pairs_Å": {"Na–Na": 3.8, "In–In": 3.8, "Na–In": 3.98}, "lowest_mixture_of_other_formulas": [{"formula": "NaInS2", "space_group": "R-3m", "share_of_atoms": 0.75, "formation_energy_eV_per_atom": -1.107, "structure_is_from": "the Materials Project"}, {"formula": "NaAsS2", "space_group": "P2_1/c", "share_of_atoms": 0.25, "formation_energy_eV_per_atom": -0.716, "structure_is_from": "the Materials Project"}], "energy_above_that_mixture_meV_per_atom": 35}, "structure": {"cell": {"a": 7.607, "c": 19.915}, "sites": [["Na", "3a", 0, 0, 0], ["Na", "9e", 0.5, 0, 0], ["In", "9d", 0.5, 0, 0.5], ["As", "3b", 0, 0, 0.5], ["S", "6c", 0, 0, 0.2398], ["S", "18h", 0.1652, 0.8348, 0.5733]], "relaxed_in": "r²SCAN", "before_relaxation": {"source": "a calculated one from the Alexandria database", "space_group": "R-3m", "cell": {"a": 7.662, "c": 20.111}, "sites": [["Na", "3a", 0, 0, 0], ["Na", "9e", 0.5, 0, 0], ["In", "9d", 0.5, 0, 0.5], ["As", "3b", 0, 0, 0.5], ["S", "6c", 0, 0, 0.2396], ["S", "18h", 0.1647, 0.8353, 0.573]]}}, "notes_on_the_results": {"notes": ["Through its 6 S, Na1 shares edges with 6 Na and 6 In, and corners with 6 As. Through its 6 S, Na2 shares edges with 6 Na, 4 In and 2 As, and corners with 6 In. Through its 6 S, In shares edges with 6 Na, 4 In and 2 As, and corners with 6 Na. Through its 6 S, As shares edges with 6 Na and 6 In, and corners with 6 Na.", "The formation energy is relative to bcc Na, tetragonal In, black As (not its usual form) and orthorhombic S₈.", "No moments survive from a start with parallel spins.", "Whether the band gap is direct is left open, since the calculated cell is nearly 4 copies of a smaller one, whose bands it folds together."]}, "run_times": {"relaxation_and_ground_state": ["The learned potential PET-MAD, first guess at the structure, which DFT may not use (16 atoms): 13 s on 4 vCPUs (Intel Xeon).", "r²SCAN single point, 2 runs (16 atoms): 13 s (3×3×3 k-mesh, spin-polarised) and 16 s (5×5×5 k-mesh) on 4 vCPUs (Intel Xeon).", "r²SCAN relaxation (16 atoms, 3×3×3 k-mesh, 5 steps): 13 s on 4 vCPUs (Intel Xeon).", "r²SCAN single point with band energies, 2 runs (16 atoms, 3×3×3 k-mesh): 20 s (bands at 27 k-points) and 30 s (bands at 40 k-points) on 4 vCPUs (Intel Xeon).", "Together these used 7.0 vCPU-minutes."]}}